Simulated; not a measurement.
{"formula": "NdOs4B4", "space_group": "P4_2/n", "property": "optical response and colour of a metal", "method": {"name": "r²SCAN", "program": "our DFT code", "known_error": "In our tests on 21 metals, its reflectance near 633 nm missed the measured one by 4 percentage points in the median, but by 19 to 28 in copper, TiN and AuAl₂, and in an earlier test by 38 in VN."}, "notes": ["The spectrum is that of independent particles, without local fields or spin–orbit coupling. The free electrons' damping isn't calculated, but taken as 0.1 eV. The transitions between bands are smeared by 0.1 eV, and their lifetimes, which would smooth peaks and dips, are left out.", "A reflectance is a flat surface's at normal incidence, and the colour is that of its mirror reflection in daylight. They and ε are means over polarisations. The film is free-standing and has that mean ε, and the sunlight is AM1.5G. The sphere is far smaller than the wavelength, and a value for a range is a mean over photon energy.", "The 4f electrons of Nd are held in the core, so every transition from or to them is missing.", "The lowest plasmon is taken as the first energy at which ε₁ rises through zero with an ε₂ under 2, or under 5 if that zero is sharp. The strongest peak of energy loss can lie far higher. Over 8 eV ε₁ often grazes zero, so the plasmon can be many eV wide, and another zero could have counted. Its energy hasn't been tested against measurement.", "The remaining notes are on the crystal's structure and ground state.", "Nd is calculated as trivalent, with its 4f electrons held in the core, so their moment and levels are left out. Its PAW file is pslibrary's, regenerated with an added f projector that was set by agreement with VASP.", "The ground state's values with spin–orbit coupling are our DFT code's without it, plus the changes that VASP finds in r²SCAN, since our DFT code can't add it with our PAW files that hold 4f electrons in the core."], "values": {"unscreened_plasma_energy_of_free_electrons_eV": 2.02, "polarisation_of_plasmon_and_onset": "none, as they are those of the mean ε", "lowest_plasmon_eV": 20.1, "interband_onset_eV": null, "reflectance_percent": {"450 nm": 47, "550 nm": 49, "633 nm": 48, "650 nm": 48}, "permittivity_at_633_nm": {"ε1": 16, "ε2": 18}, "interband_ε2": {"0.5 eV": 15, "0.75 eV": 16, "1 eV": 17, "1.25 eV": 22, "1.5 eV": 20, "2 eV": 19, "3 eV": 19, "5 eV": 12}, "colour_CIELAB": {"L*": 75, "a*": 0, "b*": 1, "C*": 1}, "sunlight_absorbed_by_an_opaque_piece_percent": 52, "daylight_through_a_10_nm_film_percent": 21, "width_of_hyperbolic_range_eV": 0.0, "absorption_of_a_small_sphere_in_water_um2_per_um3": {"400 to 700 nm": 8.7, "700 to 1350 nm": 3.4}, "mean_interband_ε2_from_800_to_2500_nm": 18}, "structure": {"origin_choice": 2, "cell": {"a": 7.593, "c": 3.988}, "sites": [["Nd", "2a", 0.25, 0.25, 0.25], ["Os", "8g", 0.1043, 0.6439, 0.1387], ["B", "8g", 0.0313, 0.9143, 0.1401]], "relaxed_in": "r²SCAN", "starting_structure": "a measured one from the Crystallography Open Database"}, "ground_state": {"method": "r²SCAN", "program": "our DFT code", "energy_above_hull_meV_per_atom": 0, "magnetic_order_without_4f_moments": "none"}, "notes_on_the_results": {"notes": ["The mean ε₁ first rises through zero at 0.49 eV, but with an ε₂ of 19 that is too damped to count as a plasmon. The lowest zero that is sharp, or has little loss, is the plasmon at 20.10 eV.", "Up to 8 eV, the mean ε₂ of the transitions between bands has a local peak of 24 at 1.4 eV. It is already over 1 at 0.3 eV, the lowest energy that is looked at, so no onset is given. A clear window, in which it stays under 1 just above the plasmon, is looked for only where the plasmon lies under 5 eV.", "The absorption of a small sphere of it in water has no strong, clear peak between 0.5 and 5 eV, but rises to 42 μm² per μm³ by 5 eV. The sphere's plasmon needs ε₁ near −3.5 and a small ε₂.", "From 5.82 eV to 6.27 eV, ε₁ is negative for one polarisation and positive for another, and that is the widest of several such stretches. But to count as hyperbolic it has to be larger in size than ε₂ in both, and no such range is 0.05 eV wide. Within that stretch it comes nearest at 5.95 eV, where ε is −0.38 + 8.6i across c and 0.42 + 9.3i along c."]}, "run_times": {"this_property": ["Our DFT code, r²SCAN single point with independent-particle optics (18 atoms, 252 k-points, 123 empty bands): 37 min on 16 vCPUs (AMD EPYC)."]}}